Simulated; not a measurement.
{"formula": "Ti2Ta4C3Sb3", "space_group": "C2/c", "property": "relaxed structure and formation energy", "method": {"name": "r²SCAN", "program": "dft", "known_error": "On compounds other than oxides and halides in our tests, it missed measured formation enthalpies by 0.06 eV per atom and volumes by 1.6% on average. Its competing phases and elements may have used any of our builds. Put on one zero, their energies agreed within 0.13 meV per atom in nine of ten, but about one magnetic run in fifty ended in another state."}, "notes": ["A learned potential took the relaxation's first steps, and DFT finished it. No distortion of lower symmetry was looked for, except any that an order of spins or orbitals brings, so the crystal may be unstable against one.", "The values with spin–orbit coupling rest on a further run, with no atom moved. All the others leave it out.", "The hull is built from a list of measured and predicted phases of these elements, in the same method. Most of those were relaxed by a learned potential and then loosely by DFT, which in a few left the potential's cell as it was.", "In our tests the cohesive energies of 22 transition metals missed by 0.4 eV per atom on average, and a compound carries its elements' errors in proportion.", "The states at the Fermi level are averaged over about 0.1 eV.", "A label such as Ta1 counts that element's sites, in the structure's order.", "Our list of phases has no other structure of this formula, so none was compared."], "values": {"formation_energy_eV_per_atom": -0.535, "energy_above_hull_meV_per_atom": 99, "cohesive_energy_eV_per_atom": 6.51, "band_gap_eV": 0.0, "states_at_fermi_level_per_eV_per_atom": 0.26, "unenhanced_sommerfeld_coefficient_mJ_per_K2_per_mol_of_atoms": 0.62, "density_g_per_cm3": 10.88, "volume_Å3_per_atom": 15.53, "magnetic_order": "none", "formation_energy_with_spin_orbit_eV_per_atom": -0.534, "band_gap_with_spin_orbit_eV": 0.0, "states_at_fermi_level_with_spin_orbit_per_eV_per_atom": 0.27, "dimensions_of_bonding": 3, "is_polar": false, "nearest_neighbours_Å": {"Ta–C": 2.19, "Ti–C": 2.19, "Ti–Sb": 2.84}, "neighbours": {"Ti": "3 C (2 at 2.19 and 1 at 2.23 Å), 3 Sb (1 at 2.84 and 2 at 2.86 Å), 8 Ta (2 at 2.87 and 6 at 3.32 to 3.37 Å) and 1 Ti at 2.87 Å", "Ta1 and Ta2": "3 C at 2.19 to 2.23 Å, 4 Ti (1 at 2.87 and 3 at 3.32 to 3.37 Å), 5 Ta (2 at 2.87 and 3 at 3.32 to 3.37 Å) and 3 Sb at 2.89 to 2.90 Å", "C1": "4 Ta at 2.19 Å and 2 Ti at 2.23 Å [CTa₄Ti₂ octahedron, angles 81 to 99°]", "C2": "2 Ti at 2.19 Å and 4 Ta (2 at 2.19 and 2 at 2.23 Å) [CTi₂Ta₄ octahedron, angles 80 to 99°]", "Sb1 and Sb2": "2 Ti at 2.84 to 2.86 Å, 4 Ta at 2.89 to 2.90 Å and 6 Sb at 3.30 to 3.37 Å"}, "lowest_mixture_of_other_formulas": [{"formula": "TiTa2C2", "space_group": "R-3m", "share_of_atoms": 0.417, "formation_energy_eV_per_atom": -0.853, "structure_is_from": "our own calculations"}, {"formula": "Ta2C", "space_group": "P-3m1", "share_of_atoms": 0.25, "formation_energy_eV_per_atom": -0.698, "structure_is_from": "the Materials Project"}, {"formula": "TiSb2", "space_group": "I4/mcm", "share_of_atoms": 0.25, "formation_energy_eV_per_atom": -0.417, "structure_is_from": "the Materials Project"}, {"formula": "Sb", "share_of_atoms": 0.083}], "energy_above_that_mixture_meV_per_atom": 99}, "structure": {"cell": {"a": 10.047, "b": 5.802, "c": 13.216, "beta": 104.69}, "sites": [["Ti", "8f", 0.0537, 0.082, 0.9158], ["Ta", "8f", 0.1106, 0.4134, 0.0823], ["Ta", "8f", 0.2242, 0.418, 0.4178], ["C", "4c", 0.25, 0.25, 0], ["C", "8f", 0.0823, 0.2468, 0.5], ["Sb", "4e", 0, 0.5879, 0.25], ["Sb", "8f", 0.1643, 0.0808, 0.2501]], "relaxed_in": "r²SCAN", "before_relaxation": {"source": "a calculated one from the Open Quantum Materials Database", "space_group": "C2/c", "cell": {"a": 10.04, "b": 5.8, "c": 13.356, "beta": 104.57}, "sites": [["Ti", "8f", 0.0537, 0.0818, 0.9168], ["Ta", "8f", 0.1107, 0.4126, 0.0823], ["Ta", "8f", 0.2244, 0.4184, 0.4178], ["C", "4c", 0.25, 0.25, 0], ["C", "8f", 0.0829, 0.2487, 0.5], ["Sb", "4e", 0, 0.5887, 0.25], ["Sb", "8f", 0.1637, 0.0795, 0.2501]]}}, "notes_on_the_results": {"notes": ["Through its 3 C, Ti shares edges with 1 Ti and 2 Ta, and corners with 1 Ti (Ti–C–Ti 180°) and 8 Ta. Through its 3 C, each Ta shares edges with 1 Ti and 2 Ta, and corners with 4 Ti and 5 Ta (Ta–C–Ta 98 to 180°). That count leaves out Sb.", "The formation energy is relative to ω-Ti (lower in r²SCAN than its usual form), bcc Ta, graphite and rhombohedral Sb.", "No lower state came from starting with parallel or opposed spins."]}, "run_times": {"relaxation_and_ground_state": ["The learned potential PET-MAD, first guess at the structure, which DFT may not use (24 atoms): 13 s on 4 vCPUs (Intel Xeon).", "r²SCAN single point, 12 runs: from 12 s (24 atoms, 30 k-points, spin-polarised) to 94 s (48 atoms, 50 k-points, spin-polarised, light settings) on 16 vCPUs, summing to 7.2 min.", "r²SCAN relaxation, 2 runs (24 atoms): 29 s (240 k-points, 3 steps) and 51 s (120 k-points, 6 steps) on 16 vCPUs (Intel Xeon).", "r²SCAN single point with band energies (24 atoms, 144 k-points, bands at 159 k-points): 36 s on 16 vCPUs (AMD EPYC).", "r²SCAN single point with density of states (24 atoms, 50 k-points, 400-point k-mesh for the density of states): 35 s on 16 vCPUs (Intel Xeon).", "r²SCAN+SOC single point with density of states (24 atoms, 50 k-points, 400-point k-mesh for the density of states): 87 s on 16 vCPUs (Intel Xeon).", "Together these used 3.0 vCPU-hours."]}}